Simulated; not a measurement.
{"material": "amorphous B₆₄Ca₃₆ oxide", "family": "silicate glasses and oxynitrides", "design": {"base": "B", "second": "Ca", "second_percent": 36, "third": null, "third_percent": 0, "fourth": null, "fourth_percent": 0, "nitrogen": 0}, "nominal_atomic_percent": {"B": 27.59, "Ca": 15.52, "O": 56.9}, "method": "One cell of this glass, which learned potentials quenched from the melt and DFT then relaxed. One cell's values scatter about the glass's. Springs kept the hot anions from pairing. So fast a quench leaves more disorder than a real glass has, and the composition may really crystallise or unmix. VASP then calculated the cells in r²SCAN+rVV10 at one k-point, without spin. A cell counts as relaxed if no force is over 0.15 eV/Å. A learned potential proposes how the ions follow a strain or a field, and directions in which it slides are pinned. That can leave one cell's modulus a fifth too high. The moduli are Voigt's averages, an upper bound. Neighbours are counted within 1.32 times the cation's usual distance to its three nearest anions, and their means are over the cations. The mean bond length averages each kind of bond's median. The formation energy is from the elements' crystals and molecules, whose runs had their own cutoff and k-meshes, with no correction. The electrons' responses are plain r²SCAN's. The spectrum is of independent electrons on a finer mesh, with the empty bands raised by HSE06's shift. Tauc's line is fitted where α is 30,000 to 200,000 per cm, and no gap is given where it ends well below the cells' lowest transitions. The index is at 633 nm, from ε∞ in a finite field, with that spectrum's dispersion.", "check_against_measurements": {"summary": "Against measurements on dense films and bulk glasses of oxides and oxynitrides, this method's mean error, and its root-mean-square error in a change, were: density 1% low and 5% (45 cases); Young's modulus 18% low and 21% (29 cases); index 1% high and 3% (34 cases); dielectric constant κ 3% low and 37% (76 cases); Tauc gap 13% low and 23% (31 cases, and 1 with no value). Over amorphous materials of all sorts, they were 1% high and 2% for 50 bond lengths, and 1% high and 13% for 53 coordination numbers. No formation energy or thermal conductivity was compared.", "properties": {"density": {"bar": "met", "least_change_taken_as_resolved": "12%"}, "Young's modulus": {"bar": "missed, with an error in a change of 21% (23% among films), against a bar of 11% and 64% for predicting no change", "least_change_taken_as_resolved": "26%"}, "refractive index": {"bar": "missed, with an error in a change of 4.1% among films, against a bar of 3.5% and 19% for predicting no change", "least_change_taken_as_resolved": "7%"}, "dielectric constant κ": {"bar": "missed, with an error in a change of 37% (45% among films), against a bar of 15% and 90% for predicting no change", "least_change_taken_as_resolved": "57%"}, "Tauc gap": {"bar": "missed, with an error in a change of 23%, against a bar of 9% and 39% for predicting no change", "least_change_taken_as_resolved": "26%"}, "mean bond length": {"bar": "missed, with an error in a change of 2.7% among films, against a bar of 2% and 22% for predicting no change", "least_change_taken_as_resolved": "4%"}, "mean coordination number": {"bar": "missed, with an error in a change of 13% (15% among films), against a bar of 10% and 69% for predicting no change", "least_change_taken_as_resolved": "17%"}}}, "atoms_in_the_cell": {"B": 28, "Ca": 16, "O": 58}, "density_g_per_cm3": 2.57, "youngs_modulus_gpa": 48.465, "mean_coordination": 4.386, "mean_bond_length_angstrom": 1.945, "formation_energy_ev_per_atom": -2.884, "static_dielectric_constant": 8.047, "refractive_index": 1.623, "tauc_gap_ev": 6.909, "bulk_modulus_gpa": 53.119, "shear_modulus_gpa": 17.978, "electronic_dielectric_constant": 2.595, "hse06_gap_between_levels_at_gamma_ev": 6.157, "failures": [], "structure_from_the_learned_potential": {"cubic_cell_side_angstrom": 10.678, "positions_angstrom": {"B": [[3.436, 7.111, 8.835], [3.127, 4.73, 4.254], [0.801, 1.498, 8.277], [4.081, 3.19, 7.261], [7.297, 0.81, 2.198], [2.966, 5.399, 6.726], [8.73, 9.19, 5.666], [7.159, 9.845, 8.433], [2.713, 5.629, 0.019], [8.268, 4.495, 4.217], [2.394, 1.053, 3.902], [9.049, 2.38, 3.232], [4.138, 9.186, 9.98], [2.647, 1.642, 6.05], [8.371, 5.338, 8.056], [6.849, 6.027, 1.307], [6.679, 6.21, 3.827], [3.204, 8.019, 6.446], [8.799, 6.547, 0.084], [5.033, 7.11, 10.664], [6.33, 2.279, 0.58], [8.773, 8.907, 10.204], [0.632, 9.869, 9.018], [6.838, 0.918, 6.493], [1.817, 0.877, 10.403], [2.291, 9.401, 2.917], [8.904, 1.157, 5.246], [10.492, 2.845, 1.046]], "Ca": [[4.55, 0.028, 7.758], [5.557, 9.536, 4.475], [0.166, 5.228, 2.443], [0.303, 7.022, 7.157], [10.617, 0.053, 1.778], [5.351, 4.298, 9.351], [1.204, 4.113, 9.045], [0.914, 7.872, 0.244], [0.788, 10.063, 5.877], [5.521, 2.591, 3.953], [2.955, 3.336, 1.726], [3.884, 6.867, 2.852], [8.442, 1.493, 9.583], [4.439, 0.324, 1.526], [0.447, 3.668, 5.515], [6.132, 7.288, 6.696]], "O": [[1.959, 8.188, 6.02], [8.218, 9.873, 9.34], [1.283, 10.26, 10.203], [2.265, 1.189, 0.934], [9.75, 8.408, 6.02], [9.238, 10.515, 5.253], [1.717, 10.555, 3.582], [9.967, 6.354, 0.663], [7.143, 5.241, 4.699], [2.328, 6.434, 9.551], [1.61, 5.137, 6.951], [9.699, 2.006, 4.515], [4.319, 8.707, 6.184], [4.79, 2.436, 8.076], [4.731, 8.391, 0.326], [5.788, 7.147, 4.134], [1.367, 8.706, 2.26], [8.565, 1.109, 2.647], [6.235, 8.944, 8.264], [9.626, 5.255, 8.175], [5.507, 6.308, 1.027], [6.3, 0.413, 2.997], [10.07, 2.985, 2.397], [10.094, 1.789, 0.307], [3.63, 9.189, 3.002], [7.86, 1.691, 5.943], [3.52, 1.49, 3.371], [7.672, 5.713, 0.284], [2.398, 6.13, 1.239], [5.246, 2.558, 1.342], [3.251, 4.429, 10.425], [7.022, 1.017, 0.837], [1.852, 4.452, 3.829], [9.519, 4.902, 4.426], [3.459, 2.747, 6.079], [4.274, 10.495, 10.021], [1.728, 1.685, 4.965], [0.362, 2.514, 7.548], [9.531, 9.288, 0.544], [1.725, 1.739, 9.307], [7.306, 6.111, 2.567], [7.115, 0.459, 7.8], [3.889, 4.539, 7.506], [0.415, 8.602, 8.766], [5.694, 0.765, 5.843], [7.422, 8.937, 5.629], [2.605, 0.579, 6.827], [4.183, 4.462, 3.417], [3.41, 6.849, 7.378], [7.927, 3.315, 3.531], [8.465, 7.597, 9.909], [4.725, 6.595, 9.445], [7.123, 5.422, 7.902], [3.406, 5.54, 5.356], [6.875, 2.962, 10.244], [0.223, 0.224, 8.162], [3.392, 8.545, 9.02], [0.695, 3.798, 0.666]]}}, "structure_relaxed_by_dft": {"cubic_cell_side_angstrom": 10.655, "positions_angstrom": {"B": [[3.421, 7.097, 8.817], [3.135, 4.724, 4.245], [0.809, 1.495, 8.256], [4.077, 3.188, 7.248], [7.296, 0.799, 2.187], [2.971, 5.407, 6.714], [8.699, 9.165, 5.67], [7.122, 9.812, 8.42], [2.723, 5.605, 0.019], [8.249, 4.474, 4.213], [2.379, 1.061, 3.883], [9.044, 2.369, 3.221], [4.115, 9.181, 9.963], [2.629, 1.643, 6.04], [8.337, 5.302, 8.043], [6.848, 5.993, 1.309], [6.664, 6.181, 3.831], [3.184, 8.015, 6.42], [8.797, 6.526, 0.083], [5.034, 7.106, 10.643], [6.33, 2.281, 0.566], [8.762, 8.884, 10.169], [0.625, 9.844, 9.001], [6.797, 0.924, 6.481], [1.825, 0.878, 10.384], [2.291, 9.382, 2.909], [8.883, 1.156, 5.245], [10.484, 2.852, 1.031]], "Ca": [[4.522, 0.029, 7.742], [5.542, 9.523, 4.462], [0.164, 5.23, 2.456], [0.295, 6.995, 7.146], [10.598, 0.057, 1.762], [5.339, 4.285, 9.339], [1.221, 4.105, 9.023], [0.941, 7.855, 0.242], [0.774, 10.04, 5.849], [5.518, 2.6, 3.941], [2.955, 3.345, 1.722], [3.867, 6.871, 2.862], [8.427, 1.485, 9.545], [4.43, 0.34, 1.525], [0.455, 3.663, 5.504], [6.088, 7.259, 6.694]], "O": [[1.938, 8.169, 5.989], [8.203, 9.843, 9.301], [1.283, 10.239, 10.187], [2.256, 1.196, 0.948], [9.72, 8.37, 6.0], [9.21, 10.488, 5.255], [1.702, 10.542, 3.551], [9.967, 6.348, 0.666], [7.12, 5.209, 4.71], [2.314, 6.406, 9.527], [1.614, 5.125, 6.934], [9.683, 2.003, 4.514], [4.299, 8.708, 6.167], [4.78, 2.426, 8.062], [4.717, 8.387, 0.33], [5.78, 7.134, 4.126], [1.378, 8.658, 2.262], [8.57, 1.094, 2.631], [6.19, 8.911, 8.277], [9.594, 5.224, 8.169], [5.513, 6.307, 1.028], [6.296, 0.42, 2.994], [10.071, 2.974, 2.39], [10.08, 1.802, 0.278], [3.636, 9.193, 2.999], [7.834, 1.688, 5.939], [3.513, 1.504, 3.37], [7.674, 5.682, 0.284], [2.429, 6.108, 1.243], [5.254, 2.569, 1.339], [3.256, 4.404, 10.393], [7.017, 1.009, 0.823], [1.86, 4.444, 3.823], [9.501, 4.889, 4.419], [3.432, 2.752, 6.073], [4.239, 10.494, 10.002], [1.709, 1.676, 4.955], [0.363, 2.515, 7.532], [9.519, 9.273, 0.534], [1.743, 1.735, 9.281], [7.297, 6.055, 2.574], [7.06, 0.456, 7.79], [3.899, 4.542, 7.491], [0.402, 8.575, 8.749], [5.656, 0.782, 5.82], [7.385, 8.928, 5.659], [2.578, 0.581, 6.821], [4.194, 4.463, 3.406], [3.396, 6.841, 7.358], [7.911, 3.296, 3.514], [8.454, 7.571, 9.88], [4.71, 6.584, 9.429], [7.089, 5.393, 7.881], [3.415, 5.547, 5.341], [6.879, 2.957, 10.202], [0.215, 0.226, 8.147], [3.363, 8.532, 9.008], [0.712, 3.811, 0.663]]}}, "run_times": ["melt and quench on the learned potential PET-MAD-S 1.6, 3 runs (102 atoms): 3,589 to 3,899 s each on 4 vCPUs (Intel Xeon).", "r²SCAN+rVV10 relaxation in VASP, 6 runs (100 to 102 atoms): 238 to 2,622 s each on 16 vCPUs (AMD EPYC, Intel Xeon).", "r²SCAN response to a field in VASP, 4 runs (100 to 102 atoms): 659 to 5,203 s each on 16 vCPUs (AMD EPYC, Intel Xeon).", "r²SCAN+rVV10 force constants in VASP, 4 runs (100 to 102 atoms): 600 to 981 s each on 16 vCPUs (AMD EPYC).", "r²SCAN+rVV10 elastic constants in VASP, 6 runs (100 to 102 atoms): 822 to 1,180 s each on 16 vCPUs (AMD EPYC, Intel Xeon).", "HSE06 levels in VASP, 4 runs (100 to 102 atoms): 129 to 173 s each on 16 vCPUs (AMD EPYC).", "r²SCAN optical spectrum in VASP, 4 runs (100 to 102 atoms): 381 to 1,322 s each on 16 vCPUs (AMD EPYC, Intel Xeon).", "melt and quench on the learned potential PET-MAD-S 1.6 (with VASP's single points, to correct its pressure), 3 runs (100 to 102 atoms): 3,447 to 8,319 s each on 4 vCPUs (AMD EPYC, Intel Xeon)."]}